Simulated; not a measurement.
{"material": "amorphous Si₆₀Al₄₀ oxynitride with 32% N", "nominal_atomic_percent": {"Al": 15.68, "N": 19.46, "O": 41.35, "Si": 23.51}, "how_its_cells_were_made": "The learned potential PET-MAD-S 1.6 cooled 6 melts of about 102 atoms (starting temperature 4100 to 4300 K) at 89 to 95 K/ps, with its pressure corrected to DFT's, to 45% of their starting temperature, and then to 300 K in a few ps. VASP, in r²SCAN+rVV10 without spin, then relaxed each glass's atoms and volume at 0 K. Springs kept the hot anions from pairing. So fast a quench leaves more disorder than a real glass has, and the composition may really crystallise or unmix.", "cell": "Number 3 of 6. One cell's values scatter about the glass's.", "atoms_in_the_cell": {"Al": 16, "N": 20, "O": 42, "Si": 24}, "structure": {"method": "A learned potential's quench, last relaxed in r²SCAN+rVV10 by our DFT code.", "cubic_cell_side_angstrom": 10.593, "positions_angstrom": {"Al": [[9.5, 10.1, 4.14], [2.7, 7.03, 8.03], [5.24, 10.12, 7.06], [2.77, 8.64, 0.27], [4.45, 1.76, 8.62], [1.96, 7.33, 4.61], [1.25, 1.71, 4.48], [0.79, 5.06, 3.51], [10.41, 1.31, 7.44], [8.08, 5.61, 7.78], [3.18, 5.47, 1.95], [7.11, 3.78, 2.34], [3.5, 9.92, 4.06], [6.52, 9.37, 4.78], [6.77, 0.59, 9.84], [0.71, 8.85, 8.48]], "N": [[3.06, 7.03, 6.19], [1.43, 2.08, 6.37], [5.06, 6.39, 4.99], [3.2, 3.11, 8.3], [9.01, 4.6, 8.96], [1.84, 9.97, 1.04], [4.9, 1.16, 0.07], [6.12, 7.81, 2.64], [6.83, 4.8, 3.86], [5.17, 8.26, 7.69], [0.79, 4.57, 7.3], [2.29, 8.68, 3.53], [6.09, 1.06, 8.12], [7.06, 9.36, 9.5], [0.89, 10.37, 7.51], [3.51, 4.07, 0.43], [4.74, 9.24, 5.3], [2.64, 5.71, 3.73], [8.47, 2.53, 2.66], [9.19, 6.44, 6.63]], "O": [[6.72, 0.03, 5.98], [1.72, 1.37, 2.86], [7.78, 9.84, 3.58], [9.94, 5.93, 2.93], [10.23, 1.01, 1.12], [3.67, 5.79, 8.75], [9.56, 6.18, 0.33], [5.33, 3.47, 9.58], [10.48, 9.8, 2.82], [4.47, 0.13, 2.82], [1.53, 4.58, 1.84], [9.99, 1.2, 4.56], [7.91, 1.63, 0.04], [8.65, 9.01, 7.3], [6.63, 10.15, 1.39], [2.46, 0.32, 5.11], [7.56, 7.11, 8.72], [5.6, 3.01, 1.92], [9.83, 8.73, 5.13], [8.78, 3.62, 5.2], [2.36, 8.38, 9.19], [0.04, 2.37, 8.76], [0.92, 7.22, 7.65], [4.48, 9.08, 0.72], [3.66, 0.44, 7.49], [1.81, 2.1, 0.41], [6.57, 2.59, 5.78], [3.19, 4.19, 5.89], [0.7, 7.65, 1.57], [9.76, 3.5, 0.61], [8.7, 1.4, 7.09], [5.63, 7.09, 10.39], [7.28, 7.91, 5.34], [3.31, 7.08, 1.06], [8.65, 8.11, 1.75], [1.12, 4.49, 9.85], [0.39, 3.37, 4.0], [4.98, 5.83, 2.17], [9.9, 8.71, 9.52], [0.7, 6.21, 5.13], [6.9, 4.92, 6.74], [7.46, 4.68, 0.87]], "Si": [[7.37, 8.94, 2.23], [4.99, 7.38, 1.28], [6.13, 7.96, 9.1], [9.05, 2.09, 1.08], [1.77, 3.7, 0.49], [2.17, 0.53, 6.73], [3.86, 4.31, 9.3], [8.84, 4.76, 0.05], [8.45, 8.64, 8.86], [9.43, 2.72, 4.03], [4.89, 2.88, 0.53], [4.69, 7.71, 6.07], [2.14, 3.51, 6.99], [10.58, 3.97, 8.75], [1.24, 0.92, 1.38], [1.17, 9.04, 2.34], [8.75, 7.95, 6.04], [5.01, 10.54, 1.34], [3.54, 5.59, 5.17], [5.95, 6.21, 3.54], [7.14, 1.42, 6.78], [7.2, 4.08, 5.4], [9.83, 6.95, 1.7], [0.21, 6.05, 6.68]]}}, "density": {"method": "The volume that VASP's r²SCAN+rVV10 gave after the learned potential's quench.", "known_error": "It was 4% from the measured density (root mean square) in 45 oxide glasses and dense films.", "g_per_cm3": 2.87}, "thermal_conductivity": {"method": "Calculated by the harmonic theory of Allen and Feldman, in r²SCAN+rVV10 without spin, by our plane-wave PAW DFT code. That relaxed the cell's atoms again at its volume, to 0.003 eV/Å, and found its force constants by perturbation theory, at 500 eV and Γ. They were interpolated to 4×4×4 wavevectors, with the long-ranged forces of the Born charges. A mode's diffusivity sums its couplings to the others by the heat flux, and we gave that sum's delta function a Gaussian's standard deviation of 1.6 meV, which is four spacings of the lower half of the modes. The modes have Bose–Einstein statistics, and the structure is frozen at every temperature. Anharmonicity, the long free paths of sound waves, any electrons' heat and a film's interfaces are left out.", "known_error": "It usually reads low, and it failed its check on films. For about 55 bulk oxide glasses at room temperature, it gave a median 0.8 of the measured value, and 0.65 to 1.1 for eight in ten. About a quarter of those were measured as diffusivities, which we multiplied by our own heat capacities. For 19 oxide and nitride films the median was 0.8 too, but that range was 0.5 to 1.6, and it predicted the changes between one laboratory's films no better than assuming none. In–Zn and In–Ga–Zn oxides read 0.45 to 0.75, and no oxide of Hf or Zr could be checked. Other temperatures are nearly unchecked, and the cold values can be much lower still, as Si₃N₄'s was at 100 K.", "cautions": ["Some of these results are doubtful; see the notes after them."], "at_300_k_w_per_m_k": 1.22, "along_x_y_and_z_at_300_k_w_per_m_k": [1.2, 1.25, 1.19], "by_temperature_w_per_m_k": {"100 K": 0.482, "150 K": 0.75, "200 K": 0.952, "250 K": 1.1, "300 K": 1.22, "400 K": 1.37, "500 K": 1.46, "600 K": 1.52}, "notes_on_the_results": {"cautions": ["In this cell, halving or doubling the Gaussian changes the value at 100 K by 10%."]}}, "dielectric_response": {"method": "Perturbation theory in r²SCAN+rVV10 by our DFT code, on a shifted 2×2×2 mesh, with the ions' part from the harmonic modes at Γ. One soft mode can dominate that part in a cell.", "known_error": "These weren't themselves checked against measurements. In 356 oxide cells both constants were a median 2% above those of a method in VASP, whose static constant erred by about 25% against measured oxides. That one was 1.6 to 1.8 times too high for five of nine films with much La or Zr, and only 0.4 to 0.6 of the four highest measured constants, those of Nb₂O₅, SrTa₂O₆, LaLuO₃ and a bismuth borate.", "electronic_dielectric_constant": 3.0, "static_dielectric_constant": 6.94, "mean_born_charges_e": {"Al": 2.78, "N": -2.16, "O": -1.84, "Si": 3.17}}, "run_times": ["r²SCAN+rVV10 relaxation, perturbation theory with a field and Allen–Feldman sums in our DFT code (102 atoms): 421 s on 16 vCPUs (AMD EPYC)."]}